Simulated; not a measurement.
{"formula": "Pt12Zn3Ge", "space_group": "P4/mmm", "property": "plasma frequency and Fermi velocity", "method": {"name": "r²SCAN", "program": "The DFT code and BoltzTraP2 26.3.1", "known_error": "In our tests on 28 metals, its plasma frequencies missed the measured ones by 13% in the median and were mostly too high, most of all in the magnets Fe and FeSn, at 1.7 and 2.6 times the measured."}, "notes": ["BoltzTraP2 interpolated the bands from 1467 irreducible k-points. The sums over the Fermi surface are at 300 K, without spin–orbit coupling. The plasma frequency is Drude's, unscreened. All electrons are taken to have one mean free path λ, which isn't calculated. Correlations that make electrons heavier are left out."], "values": {"plasma_frequency_eV": 4.52, "rms_fermi_velocity_1e5_m_per_s": 3.78, "resistivity_times_mean_free_path_1e-16_ohm_m2": 9.98, "lowest_plasma_frequency_eV": 3.72, "highest_plasma_frequency_eV": 4.87, "resistivity_times_mean_free_path_along_best_axis_1e-16_ohm_m2": 8.67, "resistivity_times_mean_free_path_along_worst_axis_1e-16_ohm_m2": 14.3}, "structure": {"cell": {"a": 3.895, "c": 15.684}, "sites": [["Pt", "1a", 0, 0, 0], ["Pt", "1b", 0, 0, 0.5], ["Pt", "2g", 0, 0, 0.2493], ["Pt", "4i", 0, 0.5, 0.1244], ["Pt", "4i", 0, 0.5, 0.3732], ["Zn", "1c", 0.5, 0.5, 0], ["Zn", "2h", 0.5, 0.5, 0.2475], ["Ge", "1d", 0.5, 0.5, 0.5]], "relaxed_in": "r²SCAN", "starting_structure": "a calculated one from the Alexandria database"}, "ground_state": {"method": "r²SCAN", "program": "dft", "energy_above_hull_meV_per_atom": 21, "magnetic_order": "none"}, "notes_on_the_results": {"notes": ["The plasma frequency is 4.87 eV in the ab plane and 3.72 along c, with a root mean square of 4.52. On their own k-mesh, these sums have 0.82 states per eV and atom at the Fermi level.", "The resistivity times λ is 8.67 × 10⁻¹⁶ Ω m² in the ab plane and 14.3 along c, with a harmonic mean of 9.98."]}, "run_times": {"this_property": ["r²SCAN single point with band energies, 11 runs (16 atoms, 196 k-points): from 8 s (bands at 98 k-points) to 58 s (bands at 320 k-points) on 16 vCPUs, summing to 5.8 min.", "BoltzTraP2, band interpolation and Boltzmann transport, 5 runs (16 atoms): from 4 s (14 bands, 44 irreducible k-points) to 19 s (14 bands, 1,467 irreducible k-points) on 4 vCPUs (AMD EPYC), summing to 39 s.", "Together these used 96 vCPU-minutes."]}}